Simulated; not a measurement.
{"formula": "LiY2AgS4", "space_group": "P2/m", "property": "refractive index and optical absorption", "method": {"name": "r²SCAN by independent particles, moved to HSE06's gap, without excitons, local fields, phonons or spin–orbit coupling", "program": "dft", "known_error": "In our tests on 54 crystals with direct gaps over 1.2 eV, it missed the refractive index measured below the gap by 3% on average, while Abbe numbers were about a quarter too high, and absorption near the edge was often only half the measured."}, "notes": ["The onsets share the error of HSE06's gap. In our tests on 80 compounds of Cu or Ag, HSE06 missed the measured gap by 0.35 eV on average, and was usually too narrow.", "Coordinates of k are in the reciprocal axes of the conventional cell.", "The remaining notes are on the crystal's structure and ground state.", "r²SCAN puts Cu's and Ag's filled d levels too high, so such a compound's gap is typically 0.6 to 1.1 eV too narrow, and can close."], "values": {"refractive_index_at_long_wavelengths": 2.41, "electronic_permittivity": 5.82, "refractive_index_at_589_nm": 2.54, "refractive_index_at_589_nm_by_polarisation": {"perpendicular to the bc plane": 2.47, "along b": 2.58, "along c": 2.58}, "birefringence_at_long_wavelengths": 0.086, "birefringence_at_589_nm": 0.111, "abbe_number": 14, "onset_of_direct_absorption_at_1_per_μm_eV": 3.29, "onset_above_band_gap_eV": 0.62, "onset_of_direct_absorption_at_10_per_μm_eV": 3.66, "direct_absorption_at_589_nm_per_μm": 0, "efficiency_of_an_ideal_solar_cell_0.5_μm_thick_by_direct_absorption_percent": 1.9}, "structure": {"cell": {"a": 6.616, "b": 3.959, "c": 6.854, "beta": 110.28}, "sites": [["Li", "1a", 0, 0, 0], ["Ag", "1f", 0, 0.5, 0.5], ["Y", "1e", 0.5, 0.5, 0], ["Y", "1g", 0.5, 0, 0.5], ["S", "2m", 0.2562, 0, 0.7552], ["S", "2n", 0.2559, 0.5, 0.2483]], "relaxed_in": "r²SCAN", "starting_structure": "a calculated one from the Alexandria database"}, "ground_state": {"method": "r²SCAN", "program": "dft", "energy_above_hull_meV_per_atom": 20, "magnetic_order": "none"}, "notes_on_the_results": {"notes": ["Every transition is moved up by 0.65 eV, which makes the least direct gap 3.09 eV, as in HSE06. The band gap in HSE06 is 2.67 eV, and without phonons nothing is absorbed between the two.", "The transition across r²SCAN's least direct gap, at a point near k = (0.07, 0, −0.27), is weak: its Kane energy 2|p|²/m is 0.03 eV, as a mean over polarisations. The first transition at that point whose mean Kane energy is 1 eV or more lies 1.16 eV higher.", "Some polarisation reaches 1 per μm at 3.27 eV, and at 3.41 eV all of them do, a spread of 0.14 eV. The first polarisation lies along b and the last at 45° from c, 90° apart.", "Up to 10 eV, the mean ε₂, smoothed by 0.1 eV, has peaks of 7.3 at 5.0 eV and 10 at 7.1 eV.", "Sunlight (AM1.5G) offers 4.3 mA/cm² above the band gap of 2.67 eV, of which a film 500 nm thick on a mirror, with no reflection at its front, absorbs 0.9 by direct transitions. With only the radiative loss of a perfect absorber with that gap, a film's efficiency would be 1.9%. With so indirect a gap a real film also absorbs with a phonon's help, as silicon does, and could be far more efficient."]}, "run_times": {"this_property": ["HSE06 single point with band energies (8 atoms, 54 k-points, bands at 9 k-points): 11 s on 16 vCPUs (Intel Xeon).", "r²SCAN single point with independent-particle optics (8 atoms, 96 k-points, 24-point k-mesh for the optics, 77 bands, k·p interpolation between the k-points): 58 s on 4 vCPUs (AMD EPYC).", "r²SCAN single point with independent-particle optics (8 atoms, 96 k-points, 1 k-point for the optics, 24 empty bands): 11 s on 4 vCPUs (AMD EPYC).", "Together these used 7.5 vCPU-minutes."]}}